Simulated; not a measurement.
{"formula": "NaCeAgSe3", "space_group": "P2_1/m", "property": "effective masses", "method": {"name": "r²SCAN+rVV10 without spin–orbit coupling or phonons, as the bare bands' conductivity masses, averaged over each edge's carriers at 300 K", "program": "The DFT code and BoltzTraP2 26.3.1"}, "notes": ["A carrier's mass is the harmonic mean over directions.", "The distance to the next band is the least at one k-point, among the states within 0.1 eV of the edge.", "A density-of-states mass gives the effective density of states at 300 K, and can lie under the conductivity mass where a band isn't parabolic.", "Values are capped at 50 mₑ. A heavier mass is only rough, and the interpolation's noise can make it far too light.", "Coordinates of k are in the reciprocal axes of the conventional cell.", "The remaining notes are on the crystal's structure and ground state.", "r²SCAN leaves the 4f electron of trivalent Ce at the Fermi level, which can make an insulator a metal. A partly filled 4f shell has several states in r²SCAN, and a calculation can end in one that is up to 0.1 eV per atom above the lowest.", "r²SCAN+rVV10 puts Cu's and Ag's filled d levels too high, so such a compound's gap is typically 0.6 to 1.1 eV too narrow, and can close."], "caution": "Some of these results are doubtful; see the notes after them.", "values": {"electron_mass_mₑ": "over 50", "electron_masses_by_direction_mₑ": {"along b": 50, "along [101]": "over 50", "at 14° from [10−1]": "over 50"}, "electron_density_of_states_mass_mₑ": 31, "effective_density_of_conduction_states_at_300_K_per_cm3": 4.3e+21, "conduction_bottom_at": "zone-boundary point k = (0.5, 0, 0)", "distance_to_the_next_conduction_band_eV": 0.0, "hole_mass_mₑ": 0.98, "hole_masses_by_direction_mₑ": {"along b": 0.39, "along a": 2.0, "normal to the ab plane": "over 50"}, "hole_density_of_states_mass_mₑ": 2.1, "effective_density_of_valence_states_at_300_K_per_cm3": 7.8e+19, "valence_top_at": "Γ", "distance_to_the_next_valence_band_eV": 0.39}, "structure": {"cell": {"a": 7.665, "b": 4.202, "c": 9.766, "beta": 103.32}, "sites": [["Na", "2e", 0.2635, 0.25, 0.3062], ["Ag", "2e", 0.0844, 0.25, 0.5867], ["Ce", "2e", 0.6989, 0.25, 0.1595], ["Se", "2e", 0.0549, 0.25, 0.848], ["Se", "2e", 0.5652, 0.25, 0.8556], ["Se", "2e", 0.7163, 0.25, 0.4532]], "relaxed_in": "r²SCAN+rVV10", "starting_structure": "a calculated one from the Alexandria database"}, "ground_state": {"method": "r²SCAN+rVV10", "program": "dft", "energy_above_hull_meV_per_atom": 45, "magnetic_order": "none"}, "notes_on_the_results": {"notes": ["Electrons, whose edge lies at the zone-boundary point k = (0.5, 0, 0): 49.5 mₑ along b, 77 along [101] and 780 at 14° from [10−1], with a harmonic mean of 87. Their density-of-states mass, with all bands and valleys, is 30.8 mₑ. At the edge's own wavevector, the next band lies 0.06 eV higher. Among the states within 0.1 eV of the edge, that vertical distance falls to zero.", "Holes, whose edge lies at Γ: 0.39 mₑ along b, 2.03 along a and 150 normal to the ab plane, with a harmonic mean of 0.98. Their density-of-states mass, with all bands and valleys, is 2.13 mₑ. At the edge's own wavevector, the next band lies 0.59 eV lower. Among the states within 0.1 eV of the edge, that vertical distance falls to about 0.39 eV.", "HSE06 puts the conduction bottom at zone-boundary point k = (0.5, 0.5, −0.5), so the electrons' masses may differ from these.", "The gap of these bands, 0.32 eV, is well under HSE06's with spin–orbit coupling, 0.86, so their edges may be other states than the real ones, or have other shapes.", "The conduction band may be cerium's 4f, which r²SCAN misplaces.", "The remaining notes are on the crystal's structure and ground state.", "The crystal's relaxation moved far from the starting structure.", "Its Ce comes out tetravalent, with no moment, which is doubtful in a compound without N, O, F or Cl: in our tests Ce was trivalent in all 30 such compounds that had a gap and a measured structure, though most of their formulas ask for that. So the real crystal, if it exists, may have moments on Ce, and then a narrower gap or none, whatever the method's usual error."], "on_the_method": {"known_error": "We have no test on bands as narrow as its electrons', whose masses depend strongly on the functional, and whose real carriers often hop as small polarons."}}, "run_times": {"this_property": ["r²SCAN+rVV10 single point with band energies, 6 runs (12 atoms, 80 k-points): from 11 s (bands at 52 k-points) to 32 s (bands at 320 k-points) on 16 vCPUs (Intel Xeon), summing to 1.9 min.", "BoltzTraP2, band interpolation and Boltzmann transport (12 atoms, 16 bands, 734 irreducible k-points): 30 s on 4 vCPUs (Intel Xeon).", "Together these used 33 vCPU-minutes."]}}